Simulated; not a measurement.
{"formula": "BaSi2O5", "space_group": "Pnma", "property": "relaxed structure and ground state", "method": {"name": "r²SCAN+D3", "program": "dft", "in_general": "The crystal is relaxed with density functional theory in a plane-wave PAW code, using r²SCAN+D3, with spin. That is r²SCAN, a meta-GGA functional, with the D3(BJ) correction for dispersion forces. DFT starts from a learned potential's guess (PET-MAD or PET-OMat) where that lies near the starting structure, and from the starting structure too where the guess goes far. A few collinear magnetic orders are tried wherever a moment survives, and the relaxation keeps the starting symmetry unless such an order lowers it. All this is at 0 K, for perfectly ordered crystals, without zero-point energy, spin–orbit coupling or a Hubbard U. D3 adds an attraction between pairs of atoms, whose strength goes by their elements and their numbers of neighbours. It is used with Becke–Johnson damping and without its three-body term. D4 has one, but its pair terms differ too, since they depend on charges and have other fitted numbers. In the binding between layers, chains or molecules, that difference outweighed the triples in about half of 38 crystals that we compared. For some elements the pairs' strength can change abruptly with the number of neighbours, which put steps of up to 75 meV per atom in the energies of their measured crystals as we scaled the cells. Such steps turned up with Cr, Mn, Fe, Co, Ni, Ge, Mo, Tc, Ru, Pd, In, Sn, W, Re, Tl and Pb, though seldom with some of them."}, "values": {"volume_Å3_per_atom": 14.88, "density_g_per_cm3": 3.81, "formation_energy_eV_per_atom": -3.205, "band_gap_eV": 5.55, "least_direct_gap_eV": 5.72, "magnetic_order": "none"}, "structure": {"cell": {"a": 13.512, "b": 7.668, "c": 4.597}, "sites": [["Ba", "4c", 0.0431, 0.25, 0.2148], ["Si", "8d", 0.1831, 0.5482, 0.6322], ["O", "4c", 0.3392, 0.25, 0.0342], ["O", "8d", 0.0862, 0.0375, 0.7594], ["O", "8d", 0.2189, 0.0564, 0.3406]], "relaxed_in": "r²SCAN+D3", "starting_structure": "a measured one from the Crystallography Open Database", "before_relaxation": {"space_group": "Pnma", "cell": {"a": 13.53, "b": 7.69, "c": 4.63}, "sites": [["Ba", "4c", 0.045, 0.25, 0.213], ["Si", "8d", 0.183, 0.55, 0.637], ["O", "4c", 0.348, 0.25, 0.02], ["O", "8d", 0.084, 0.03, 0.772], ["O", "8d", 0.22, 0.06, 0.354]]}}, "measured": ["Measured at an unlisted temperature: a = 13.530 Å, b = 7.690 Å and c = 4.630 Å (Douglass, American Mineralogist 43, 517, 1958; COD 9000082). The relaxed volume is 1.1% smaller. In the measured cell, the relaxed fractional coordinates put every atom within 0.14 Å of its measured place."], "notes_on_the_results": {"notes": ["Relaxed BaSi₂O₅: space group Pnma, 32 atoms in the primitive cell, 14.88 Å³ per atom, 3.81 g/cm³", "Neighbours: Ba has 9 O at 2.72 to 3.04 Å. Si has 4 O (1 at 1.58 and 3 at 1.64 Å) [SiO₄ tetrahedron, angles 105 to 118°]. O1 has 2 Si at 1.64 Å (141° apart) and 1 Ba at 2.99 Å. O2 has 1 Si at 1.58 Å and 3 Ba (1 at 2.72, 1 at 2.82 and 1 at 3.04 Å). O3 has 2 Si at 1.64 Å (134° apart) and 1 Ba at 2.86 Å. The shortest Si–Si distance is 3.02 Å and Ba–Si 3.50 Å.", "DFT ends in this structure both from the starting structure and from a learned potential's guess.", "Formation energy: −3.205 eV per atom, from bcc Ba (space group Im-3m), Si (space group Fd-3m) and O₂ molecules.", "Magnetism: no moments survive from a start with parallel spins.", "Band gap (r²SCAN+D3): 5.55 eV, indirect, from the zone-boundary point k = (0, 0.5, 0) to Γ. The least direct gap is 5.72 eV, at Γ. Here k is in the reciprocal axes of the conventional cell."]}, "run_times": {"this_calculation": ["The learned potential PET-MAD, first guess at the structure, which DFT may not use (32 atoms): 14 s on 4 vCPUs (AMD EPYC).", "r²SCAN+D3 single point, 2 runs (32 atoms, 24 k-points, spin-polarised): 20 to 23 s each on 4 vCPUs (AMD EPYC).", "r²SCAN+D3 single point (32 atoms, 120 k-points): 54 s on 16 vCPUs (Intel Xeon).", "r²SCAN+D3 relaxation, 2 runs (32 atoms): 7 s (12 k-points, 6 steps) and 18 s (24 k-points, 7 steps) on 16 vCPUs.", "r²SCAN+D3 single point with band energies (32 atoms, 24 k-points, bands at 45 k-points): 20 s on 16 vCPUs (Intel Xeon).", "r²SCAN+D3 single point with band energies (32 atoms, 24 k-points, bands at 8 k-points): 14 s on 4 vCPUs (AMD EPYC).", "s-dftd3, D3 dispersion energies at several volumes (32 atoms): 1 s on 4 vCPUs (AMD EPYC).", "Together these used 31 vCPU-minutes."]}}